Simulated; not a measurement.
{"formula": "Ag2Au4Sb", "space_group": "I4/mmm", "property": "Bader charges", "method": {"name": "r²SCAN, with Bader's analysis of the density", "program": "our DFT code", "known_error": "In our tests on over 100 crystals, our DFT code's and VASP's mean charges of an element differed by 0.01 e in the median, and by about 0.3 e at most, in perchlorates, where our DFT code's match a calculation with all the electrons."}, "notes": ["A Bader charge is not an oxidation state: in a salt it's usually smaller, and in an alloy it also counts how the atoms share the space.", "Our own script averages the atoms' charges, and gives any maximum of the density on a bond between two like atoms of a non-metal or metalloid to those atoms.", "Electrons between the atoms, as in an electride, count as an atom's unless the density has a maximum there.", "The values leave out spin–orbit coupling."], "values": {"mean_charges_e": {"Ag": 0.23, "Au": -0.28, "Sb": 0.65}, "mean_basin_volumes_Å3": {"Ag": 15.8, "Au": 20.2, "Sb": 22.5}}, "structure": {"cell": {"a": 6.975, "c": 5.553}, "sites": [["Ag", "4d", 0, 0.5, 0.25], ["Au", "8h", 0.2947, 0.2947, 0], ["Sb", "2a", 0, 0, 0]], "relaxed_in": "r²SCAN", "starting_structure": "a calculated one from the Alexandria database"}, "ground_state": {"method": "r²SCAN", "program": "our DFT code", "energy_above_hull_meV_per_atom": 125, "magnetic_order": "none"}, "run_times": {"this_property": ["Our DFT code, r²SCAN single point with Bader charges (7 atoms, 9×9×9 k-mesh): 25 s on 4 vCPUs (Intel Xeon)."]}}